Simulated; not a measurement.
{"film": "amorphous InGaZnO₄ of low density (5.24 g/cm³)", "defect": "one H in an oxygen vacancy", "method": "Plane-wave PAW DFT in VASP 6.6.1, with the potentials In_d, Ga_d_GW, Zn, O and H, at 450 eV, in a periodic amorphous cell of about 72 metal atoms, made self-consistent at the one k-point (¼, ¼, ¼). Each run begins with a rough one in PBEsol, which in a charged cell gives a BRMIX warning, as it starts from neutral atoms. Every run is a single point at a structure that r²SCAN relaxed in our DFT code, in a cell that a learned potential had quenched. A defect's structure is a minimum from a search about one site. It needn't be the lowest there, nor its charge the stable one. The cell has one defect for about 100 O, and a uniform background cancels any charge. Its O are matched to the perfect film's by the least movement, which also names any vacant site, and a distance from the defect is from the nearest of that site and its H. r²SCAN and LAK are meta-GGAs, and HSE06 is a screened hybrid. A hyperfine coupling, as ESR or ENDOR sees it, is between the cell's one unpaired electron and a nucleus, with the atoms at rest, scalar relativity and no spin–orbit coupling. It has an isotropic (Fermi contact) part and a dipolar one, and its principal values include both. The core's polarisation is included for O, and left out for the metals. The nuclear g-factors are 5.586 for ¹H, −0.758 for ¹⁷O, 1.231 for ¹¹⁵In, 1.344 for ⁶⁹Ga and 0.350 for ⁶⁷Zn, from PySCF's table. An atom's spin is that within its own sphere, so the atoms' spins add up to less than one, and H's small sphere holds only about 37% of a neutral H atom's. The spread is the share of the atoms over which the spin lies, by the participation ratio of their spins' sizes. The pattern's standard deviation is that in field of all the ESR lines together, resolved splittings included, from the couplings of all the cell's In, Ga and H, taken as those isotopes, over all directions, at a g of 2 and in a much greater field. It isn't one line's width, and where one nucleus gives most of it, ESR may see separate lines. In, Ga and Zn count as bonded to O within 2.65, 2.35 and 2.5 Å, and to H within 2.45, 2.2 and 2.25, and H to O within 1.3.", "film's_making": "The film is modelled by 8 cubic, periodic and stoichiometric cells of 168 atoms, with no surface and no hydrogen of their own. A learned potential cooled each from a melt, at 10 K/ps from 1,900 to 700 K, in a swollen box that it then released, which left it less dense, with wider voids. r²SCAN relaxed the cells to zero pressure, though a cube keeps a shear stress of about 1 GPa, and aged them: it put a vacancy (neutral, and +2) or a proton at each O, or a hydride beside each metal atom, relaxed, undid that and relaxed again, and kept any form that was over 0.04 eV lower with no O–O or metal–metal bond. A wider search can still find lower ones. A sputtered or ALD film isn't made so, and its structure may differ.", "known_errors": "Such a form is almost never the stable one, and many sites have none. Of about 2,100, 99% lay over the mean of the two neighbouring charges in HSE06, and a neutral H atom by 1.7 to 3.2 eV. In eight small radicals in r²SCAN, each element's largest principal values were on average within 3% of those of PySCF with all electrons. In another, whose spin lies in a p orbital of O, r²SCAN's isotropic part there was 50% too large, and HSE06's 4%. At a Zn with spin in its d shell, the core's term that is left out can exceed the isotropic coupling. In six defects' cells in r²SCAN, four k-points moved the largest isotropic coupling by at most 3%, though in three the gap closed, so a larger cell, which wasn't tried, might not hold the electron so. LAK's and HSE06's values are at r²SCAN's structure, and would differ at their own. No second code has repeated a film.", "lab_check": "Against the largest principal values at ten nuclei, of interstitial Zn in ZnSe, H in CaF₂, muonium in MgO and the radicals ZnH, GaO and InO, HSE06's median miss was 5%, with eight within 30%, which passes our bars of 15% and three quarters. r²SCAN's was 5%, and LAK's 6%. But the only Ga and In among them, in GaO and InO, were 46 and 68% too small in HSE06, 30 and 44% in r²SCAN, and 10 and 12% in LAK. We found no measured coupling of a vacancy, or in a film.", "series": "Hyperfine couplings: single H atoms in oxygen vacancies in amorphous InGaZnO₄ of low density (5.24 g/cm³)", "cell": {"name": "cell 6, site 94", "atoms_with_no_defect": "In24 Ga24 Zn24 O96", "side_Å": 13.49, "film's_density_g/cm³": 5.24}, "charge": "0", "hydrogen_is": "H on metal", "metals_about_the_vacant_site_in_the_perfect_film": "In2Ga", "atoms_within_4_Å_of_the_defect_or_described_below,_by_their_numbers_in_this_cell,_xyz_in_Å": "the vacant site: -0.03 -0.60 0.18; H 167: 0.00 0.00 0.00; Ga 35: -0.30 1.16 0.98; In 14: 1.47 -2.36 0.24; O 163: 1.41 -1.24 1.92; O 157: -2.19 1.17 1.09; Ga 30: 2.12 0.55 -1.64; O 78: 0.45 0.61 -2.64; O 102: 2.38 1.40 -0.06; O 101: 2.21 -1.28 -1.46; In 6: -2.76 -0.95 1.04; O 135: 0.12 2.95 0.69; O 88: -0.02 1.19 2.84; O 82: -3.02 -0.13 -1.05; O 145: -0.89 -1.95 -2.64; In 12: -1.77 -0.12 -2.77; O 147: -2.15 -3.00 1.07; O 131: -1.89 -1.26 2.96; In 7: 0.04 -0.88 3.62; O 137: 0.70 -3.91 -0.78; Ga 31: 1.74 3.16 -0.15; In 17: 1.04 -1.60 -3.17; Zn 70: -3.31 1.85 -0.54; Zn 58: -4.88 -0.70 -0.84", "about_this_form": ["In r²SCAN this form's highest filled level lies over the conduction edge or within 0.3 eV of it, so in a larger cell the band may take its electrons."], "electrons": "one more than O²⁻, OH⁻, H⁻ and H₂ need", "spin's_spread": {"r²SCAN": 0.041, "LAK": 0.039, "HSE06": 0.03}, "atom_with_the_most_spin_in_its_sphere": {"r²SCAN": "In 6", "LAK": "In 6", "HSE06": "In 6"}, "nuclei,_which_are_any_H_and_the_atoms_with_the_most_spin_or_contact_density": [{"nucleus": "¹H of atom 167", "neighbours_(and_how_many_O_each_metal_has)": "Ga at 1.55 Å (3 O); nearest O at 2.69 and 2.71 Å", "spin_in_s,_p_and_d": {"r²SCAN": "0.002 0.000 0.000", "LAK": "0.002 0.000 0.000", "HSE06": "0.002 0.000 0.000"}, "isotropic_coupling_MHz": {"r²SCAN": 9.8, "LAK": 9.0, "HSE06": 7.6}, "principal_values_MHz": {"r²SCAN": [9.0, 9.3, 11.0], "LAK": [8.2, 8.5, 10.3], "HSE06": [6.8, 7.0, 9.1]}}, {"nucleus": "¹¹⁵In of atom 6", "neighbours": "O at 2.13, 2.14, 2.19 and 2.26 Å; nearest metal Zn at 2.84 Å", "from_the_defect_Å": 2.88, "in_the_perfect_film": "O at 2.08, 2.11, 2.14, 2.15 and 2.19 Å; nearest metal Ga at 2.97 Å", "moved_from_there_Å": 0.8, "spin_in_s,_p_and_d": {"r²SCAN": "0.139 0.070 0.008", "LAK": "0.149 0.077 0.005", "HSE06": "0.176 0.072 0.011"}, "isotropic_coupling_MHz": {"r²SCAN": 4462, "LAK": 4556, "HSE06": 5066}, "principal_values_MHz": {"r²SCAN": [4383, 4391, 4612], "LAK": [4470, 4477, 4722], "HSE06": [4978, 4986, 5233]}}, {"nucleus": "¹⁷O of atom 147", "neighbours_(and_how_many_O_each_metal_has)": "Ga at 1.96 Å (5 O), In at 2.08 Å (5 O), In at 2.14 Å (4 O)", "from_the_defect_Å": 3.33, "in_the_perfect_film": "Ga at 1.97 Å (5 O), In at 2.07 Å (5 O), In at 2.08 Å (5 O)", "moved_from_there_Å": 0.11, "spin_in_s,_p_and_d": {"r²SCAN": "0.006 0.057 0.000", "LAK": "0.006 0.058 0.000", "HSE06": "0.006 0.060 0.000"}, "isotropic_coupling_MHz": {"r²SCAN": -49.6, "LAK": -50.5, "HSE06": -54.2}, "principal_values_MHz": {"r²SCAN": [-38.0, -38.5, -72.1], "LAK": [-39.6, -40.2, -71.9], "HSE06": [-41.6, -42.1, -78.9]}}, {"nucleus": "¹⁷O of atom 82", "neighbours_(and_how_many_O_each_metal_has)": "Zn at 1.95 Å (4 O), Zn at 2.06 Å (4 O), In at 2.13 Å (5 O), In at 2.26 Å (4 O)", "from_the_defect_Å": 3.2, "in_the_perfect_film": "Zn at 1.92 Å (4 O), Zn at 2.12 Å (4 O), In at 2.14 Å (5 O), In at 2.17 Å (5 O)", "moved_from_there_Å": 0.16, "spin_in_s,_p_and_d": {"r²SCAN": "0.011 0.045 0.000", "LAK": "0.011 0.048 0.000", "HSE06": "0.013 0.048 0.000"}, "isotropic_coupling_MHz": {"r²SCAN": -105, "LAK": -104, "HSE06": -119}, "principal_values_MHz": {"r²SCAN": [-96, -96, -123], "LAK": [-96, -96, -121], "HSE06": [-109, -109, -139]}}, {"nucleus": "⁶⁷Zn of atom 58", "neighbours": "O at 1.94, 1.95, 1.96 and 2.07 Å; nearest metal Ga at 2.63 Å", "from_the_defect_Å": 4.95, "in_the_perfect_film": "O at 1.92, 1.92, 1.96 and 2.04 Å; nearest metal Ga at 2.61 Å", "moved_from_there_Å": 0.07, "spin_in_s,_p_and_d": {"r²SCAN": "0.006 0.004 0.010", "LAK": "0.005 0.003 0.009", "HSE06": "0.007 0.005 0.009"}, "isotropic_coupling_MHz": {"r²SCAN": 25.8, "LAK": 21.7, "HSE06": 27.9}, "principal_values_MHz": {"r²SCAN": [22.4, 25.0, 29.9], "LAK": [18.2, 20.7, 26.3], "HSE06": [24.5, 26.7, 32.4]}}, {"nucleus": "¹¹⁵In of atom 12", "neighbours": "O at 2.03, 2.03, 2.13, 2.27 and 2.35 Å; nearest metal Zn at 3.08 Å", "from_the_defect_Å": 3.29, "in_the_perfect_film": "O at 2.03, 2.03, 2.17, 2.25 and 2.28 Å; nearest metal Zn at 3.08 Å", "moved_from_there_Å": 0.04, "spin_in_s,_p_and_d": {"r²SCAN": "0.012 0.004 0.002", "LAK": "0.011 0.004 0.002", "HSE06": "0.012 0.005 0.002"}, "isotropic_coupling_MHz": {"r²SCAN": 369, "LAK": 307, "HSE06": 330}, "principal_values_MHz": {"r²SCAN": [363, 365, 379], "LAK": [301, 302, 317], "HSE06": [323, 324, 342]}}, {"nucleus": "¹¹⁵In of atom 7", "neighbours": "O at 2.08, 2.08, 2.17, 2.21, 2.22 and 2.48 Å; nearest metal Ga at 3.02 Å", "from_the_defect_Å": 3.45, "in_the_perfect_film": "O at 2.07, 2.11, 2.16, 2.19, 2.22 and 2.65 Å; nearest metal Ga at 3.02 Å", "moved_from_there_Å": 0.15, "spin_in_s,_p_and_d": {"r²SCAN": "0.007 0.002 0.000", "LAK": "0.007 0.002 0.000", "HSE06": "0.007 0.002 0.000"}, "isotropic_coupling_MHz": {"r²SCAN": 219, "LAK": 185, "HSE06": 200}, "principal_values_MHz": {"r²SCAN": [216, 216, 223], "LAK": [182, 182, 190], "HSE06": [197, 197, 205]}}], "ESR_pattern's_standard_deviation_mT": {"whole": {"r²SCAN": 460.5, "LAK": 469.4, "HSE06": 521.6}, "without_the_nucleus_that_adds_most": {"r²SCAN": 48.3, "LAK": 39.9, "HSE06": 41.7}}, "run_times": ["r²SCAN single point with spin, and hyperfine couplings, in VASP (168 atoms): 2,991 s on 16 vCPUs (AMD EPYC).", "LAK single point with spin, and hyperfine couplings, in VASP (168 atoms): 2,218 s on 16 vCPUs (AMD EPYC).", "HSE06 single point with spin, and hyperfine couplings, in VASP (168 atoms): 3,525 s on 32 vCPUs (AMD EPYC)."]}